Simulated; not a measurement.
{"material": "Cmcm ZrSi₂(021) on P6₄22 TaSi₂(0001)", "family": "joints between two conductors", "design": {"substrate": "TaSi2", "film": "ZrSi2", "fit": 1}, "method": "One abrupt interface between two stoichiometric slabs in vacuum, at 0 K, with the film strained to the substrate. Indices are on the axes of each space group's standard setting. Each crystal was relaxed beforehand in r²SCAN+rVV10 in VASP. The learned potential PET-MAD ranked its faces and endings, and with D3 chose the arrangement, and but for magnetic metals and some other magnets set the film's thinning and inner displacements and each slab's far face, which DFT holds as they are. r²SCAN+rVV10 in our DFT code (PAW, 480 eV, dipole correction) relaxed up to 6 Å on each side of the interface, and the same atoms of each slab alone, for up to three pairs of endings. The values are those of the pair with the highest work of separation less the cost of its two cuts, which is the potential's less what the bare slabs gain in DFT.", "check_against_measurements": {"summary": "The works were compared with published values for 30 pairs. The 6 pairs of solid elements, whose values rest on estimated surface energies, were 0.27 J/m² off (root mean square), but the 24 of a metal on a carbide, nitride or boride, mostly measured as liquid drops and then raised by 28% (the median by which the solid metals' calculated surface energies exceed their liquids' measured surface tensions), were 1.3 J/m² too high on average, and their differences hardly beat predicting none (1.15 against 1.26 J/m²). The work functions of 41 faces, nearly all of elements, were 0.31 eV off, and 0.11 eV too low on average. Works between other compounds, and the distance, are unchecked. About a fifth of the library was added after this comparison: most of its magnets, ordered alloys and semimetals, every crystal of over 24 atoms, and those with Pr, Nd or a noble gas.", "properties": {"work of separation": {"bar": "missed, with an error in a change of 1.18 J/m², against a bar of 0.45 and 1.44 for predicting no change", "least_change_taken_as_resolved": "1.45 J/m²"}, "contact potential": {"bar": "missed, with an error in a change of 0.41 eV, against a bar of 0.30 and 0.82 for predicting no change", "least_change_taken_as_resolved": "0.45 eV"}}}, "warnings": ["Nothing tests how far the two crystals would react in time, or whether this interface could be grown. Other faces, endings or oxygen contents can give very different values."], "substrate": {"formula": "TaSi2", "space_group": "P6_422", "lattice_lengths_A": [4.767, 4.767, 6.553], "face": "(0001)", "cells_in_the_ending": 1, "outer_planes_before_relaxing": "TaSi₂, TaSi₂ at 2.2 Å", "on_the_relaxed_bare_face": "each element's outermost atom lies at a depth of 0.0 Å for Si and 0.2 Å for Ta", "bare_work_function_eV": 4.26}, "film": {"formula": "ZrSi2", "space_group": "Cmcm", "lattice_lengths_A": [3.682, 14.811, 3.664], "face": "(021)", "cells_in_the_ending": 1, "outer_planes_before_relaxing": "Si, Si at 0.3 Å, Zr₂ at 1.2 Å, Si at 2.0 Å", "on_the_relaxed_bare_face": "each element's outermost atom lies at a depth of 0.0 Å for Si and 1.1 Å for Zr", "note": "The lattice lengths are the unstrained crystal's, and the bare levels the strained film's.", "bare_work_function_eV": 4.91}, "fit": "5 cells of ZrSi₂(021) on 8 of TaSi₂(0001), with [5-12] along [5-4-10], in 157.5 Å² and 264 atoms; the film is strained by +3.6% and −0.1% in the plane and −1.0% along its normal", "values": {"work_of_separation_J_per_m2": 2.97, "shortest_distance_across_A": 2.37, "contact_potential_eV": 0.65}, "standard_errors": {}, "definitions": {"work_of_separation_J_per_m2": "The energy to part the interface into two relaxed slabs, with the film still strained.", "shortest_distance_across_A": "The shortest distance between an atom of the substrate and one of the film.", "contact_potential_eV": "The film's work function less the substrate's, on the bare faces that join."}, "search": ["the learned potential PET-MAD, with D3's dispersion, relaxed 32 placings, and has a work of separation of 3.22 J/m² for this one", "TaSi₂ ends, before relaxing and in one cell of its face, in TaSi₂, TaSi₂ at 2.2 Å", "ZrSi₂ ends, before relaxing and in one cell of its face, in Si, Si at 0.3 Å, Zr₂ at 1.2 Å, Si at 2.0 Å"], "other_endings": [], "bonding": "shortest distance across 2.37 Å (Si–Si, the film's atom first); contacts within 1.17 times their covalent radii and 0.7 Å of both atoms' shortest: Si–Si 7.6 per nm² at 2.37–2.58 Å, Si–Ta 6.4 per nm² at 2.42–3.10 Å, Zr–Si 8.9 per nm² at 2.76–3.18 Å, Zr–Ta 0.6 per nm² at 3.29 Å", "structure": {"cell_A": [[-2.384, 12.386, 0.0], [-11.918, -4.129, 0.0], [0.0, 0.0, 38.4]], "symbols": "Ta Si Si Ta Si Si Ta Si Si Ta Si Si Ta Si Si Ta Si Si Ta Si Si Ta Si Si Ta Si Si Ta Si Si Ta Si Si Ta Si Si Ta Si Si Ta Si Si Ta Si Si Ta Si Si Ta Si Si Ta Si Si Ta Si Si Ta Si Si Ta Si Si Ta Si Si Ta Si Si Ta Si Si Ta Si Si Ta Si Si Ta Si Si Ta Si Si Ta Si Si Ta Si Si Ta Si Si Ta Si Si Ta Si Si Ta Si Si Ta Si Si Ta Si Si Ta Si Si Ta Si Si Ta Si Si Ta Si Si Ta Si Si Ta Si Si Ta Si Si Ta Si Si Ta Si Si Ta Si Si Ta Si Si Ta Si Si Si Si Zr Zr Si Si Si Si Zr Zr Si Si Si Si Zr Zr Si Si Si Si Zr Zr Si Si Si Si Zr Zr Si Si Si Si Zr Zr Si Si Si Si Zr Zr Si Si Si Si Zr Zr Si Si Si Si Zr Zr Si Si Si Si Zr Zr Si Si Si Si Zr Zr Si Si Si Si Zr Zr Si Si Si Si Zr Zr Si Si Si Si Zr Zr Si Si Si Si Zr Zr Si Si Si Si Zr Zr Si Si Si Si Zr Zr Si Si Si Si Zr Zr Si Si Si Si Zr Zr Si Si Si Si Zr Zr Si Si", "substrate_atoms": 144, "positions_from_the_learned_potential_A": [[-8.34, 2.06, 7.03], [-10.76, 3.4, 6.92], [-5.93, 0.73, 6.92], [-7.15, 0.0, 9.12], [-7.15, 2.82, 9.13], [-9.54, 1.31, 9.13], [-5.96, 2.06, 11.29], [-8.29, 3.47, 11.29], [-8.39, 0.67, 11.29], [-8.34, 2.06, 13.46], [-10.79, 3.47, 13.47], [-5.92, 0.64, 13.48], [-7.13, -0.01, 15.73], [-7.11, 2.78, 15.57], [-9.5, 1.3, 15.67], [-5.92, 2.04, 17.73], [-8.2, 3.32, 17.71], [-8.34, 0.69, 18.11], [-10.72, 6.19, 7.03], [-13.15, 7.53, 6.92], [-8.31, 4.86, 6.92], [-9.54, 4.13, 9.12], [-9.53, 6.95, 9.13], [-11.92, 5.44, 9.13], [-8.34, 6.19, 11.29], [-10.68, 7.59, 11.29], [-10.78, 4.79, 11.29], [-10.74, 6.19, 13.46], [-13.17, 7.6, 13.47], [-8.3, 4.78, 13.46], [-9.56, 4.14, 15.64], [-9.57, 6.94, 15.61], [-11.98, 5.45, 15.61], [-8.43, 6.02, 17.67], [-10.69, 7.59, 17.83], [-10.9, 4.87, 17.8], [-3.57, 2.06, 7.03], [-6.0, 3.4, 6.92], [-1.16, 0.73, 6.92], [-2.38, 0.0, 9.12], [-2.38, 2.82, 9.13], [-4.77, 1.31, 9.13], [-1.19, 2.06, 11.29], [-3.52, 3.47, 11.29], [-3.63, 0.67, 11.29], [-3.58, 2.06, 13.47], [-6.01, 3.47, 13.45], [-1.14, 0.66, 13.46], [-2.36, 0.0, 15.65], [-2.41, 2.85, 15.61], [-4.74, 1.27, 15.61], [-1.09, 2.22, 17.66], [-3.59, 3.39, 17.83], [-3.55, 0.78, 17.8], [-5.96, 6.19, 7.03], [-8.38, 7.53, 6.92], [-3.54, 4.86, 6.92], [-4.77, 4.13, 9.12], [-4.76, 6.95, 9.13], [-7.15, 5.44, 9.13], [-3.58, 6.19, 11.29], [-5.91, 7.59, 11.29], [-6.01, 4.79, 11.29], [-5.96, 6.19, 13.47], [-8.4, 7.59, 13.46], [-3.52, 4.79, 13.46], [-4.77, 4.13, 15.64], [-4.76, 6.96, 15.65], [-7.14, 5.41, 15.6], [-3.61, 6.22, 17.85], [-5.96, 7.48, 17.82], [-6.0, 4.82, 17.87], [-8.34, 10.32, 7.03], [-8.38, -0.73, 6.92], [-5.93, 8.99, 6.92], [-7.15, 8.26, 9.12], [-4.76, -1.31, 9.13], [-9.54, 9.56, 9.13], [-5.96, 10.32, 11.29], [-5.91, -0.66, 11.29], [-8.39, 8.92, 11.29], [-8.33, 10.32, 13.48], [-8.36, -0.64, 13.48], [-5.91, 8.91, 13.47], [-7.15, 8.23, 15.65], [-4.76, -1.32, 15.69], [-9.51, 9.54, 15.61], [-5.94, 10.31, 17.87], [-5.88, -0.74, 17.98], [-8.41, 8.89, 17.81], [-10.72, -2.06, 7.03], [-1.23, 3.4, 6.92], [-10.69, 8.99, 6.92], [-11.92, 8.26, 9.12], [-9.53, -1.31, 9.13], [-11.92, -2.82, 9.13], [-8.34, -2.06, 11.29], [-10.68, -0.66, 11.29], [-10.78, -3.46, 11.29], [-10.72, -2.06, 13.45], [-1.24, 3.48, 13.46], [-10.67, 8.92, 13.46], [-11.92, 8.26, 15.64], [-9.49, -1.32, 15.58], [-11.89, -2.83, 15.59], [-8.3, -2.08, 17.73], [-10.56, -0.75, 17.71], [-10.75, -3.41, 17.86], [-13.11, 2.06, 7.03], [-3.61, 7.53, 6.92], [-10.69, 0.73, 6.92], [-11.92, 0.0, 9.12], [-11.91, 2.82, 9.13], [-2.38, 5.44, 9.13], [-10.73, 2.06, 11.29], [-13.06, 3.47, 11.29], [-1.24, 4.79, 11.29], [-1.2, 6.2, 13.47], [-3.64, 7.61, 13.47], [-10.66, 0.67, 13.48], [-11.93, 0.02, 15.64], [-11.93, 2.83, 15.64], [-2.44, 5.47, 15.61], [-10.7, 2.06, 17.8], [-13.12, 3.44, 17.82], [-1.31, 4.94, 17.8], [-3.57, 10.32, 7.03], [-3.61, -0.73, 6.92], [-13.08, 4.86, 6.92], [-2.38, 8.26, 9.12], [-2.38, 11.07, 9.13], [-4.77, 9.56, 9.13], [-13.11, 6.19, 11.29], [-3.52, 11.72, 11.29], [-3.63, 8.92, 11.29], [-3.58, 10.32, 13.48], [-3.64, -0.66, 13.48], [-13.07, 4.78, 13.46], [-2.4, 8.26, 15.65], [-2.37, 11.08, 15.66], [-4.81, 9.57, 15.63], [-13.16, 6.2, 17.86], [-3.5, 11.73, 17.83], [-3.67, 9.0, 17.82], [-1.8, 7.94, 31.48], [-5.13, 9.86, 30.99], [-11.25, 4.59, 30.42], [-2.39, 10.48, 30.24], [-2.41, -0.53, 29.58], [-1.63, 7.84, 29.17], [-3.56, 8.95, 28.27], [-10.31, 4.04, 27.83], [-12.67, 5.4, 27.18], [-3.87, 11.33, 26.92], [-11.96, 2.79, 26.27], [-3.0, 8.63, 25.92], [-4.92, 9.74, 24.98], [-11.7, 4.84, 24.63], [-2.18, 10.33, 23.92], [-10.98, 2.23, 23.71], [-13.33, 3.59, 23.05], [-4.64, 9.58, 22.6], [-10.13, 3.99, 21.78], [-12.98, 5.57, 21.43], [-3.41, 11.0, 20.61], [-12.27, 2.99, 20.49], [-2.58, 8.39, 19.85], [-5.93, 10.32, 20.37], [-11.81, 7.11, 31.48], [-0.84, 0.78, 30.99], [-9.35, 7.89, 30.42], [-10.02, -2.74, 30.24], [-12.42, -1.35, 29.58], [-11.65, 7.01, 29.17], [-13.57, 8.12, 28.27], [-8.4, 7.34, 27.83], [-10.76, 8.7, 27.18], [-11.5, -1.88, 26.92], [-10.05, 6.09, 26.27], [-13.01, 7.81, 25.92], [-0.63, 0.66, 24.98], [-9.79, 8.14, 24.63], [-9.81, -2.9, 23.94], [-9.07, 5.55, 23.68], [-11.44, 6.91, 23.01], [-0.16, 0.36, 22.61], [-8.34, 7.35, 21.79], [-11.14, 8.93, 21.39], [-11.14, -2.1, 20.53], [-10.46, 6.29, 20.34], [-12.77, 7.71, 19.96], [-1.81, 0.97, 19.59], [-3.71, 4.64, 31.48], [-7.04, 6.56, 30.99], [-1.24, 5.41, 30.42], [-4.3, 7.17, 30.24], [-6.7, 8.56, 29.58], [-3.54, 4.54, 29.17], [-5.46, 5.65, 28.27], [-12.22, 0.74, 27.83], [-2.66, 6.23, 27.18], [-5.78, 8.03, 26.92], [-1.95, 3.61, 26.27], [-4.91, 5.33, 25.92], [-6.83, 6.44, 24.98], [-1.68, 5.67, 24.63], [-4.06, 7.06, 23.91], [-0.99, 3.04, 23.68], [-3.34, 4.41, 23.01], [-6.34, 6.18, 22.61], [-12.09, 0.62, 21.78], [-2.95, 6.42, 21.42], [-5.25, 7.8, 20.59], [-2.33, 3.86, 20.33], [-4.71, 5.16, 19.96], [-7.7, 7.29, 19.6], [-7.52, -1.97, 31.48], [-10.85, -0.05, 30.99], [-5.06, -1.19, 30.42], [-8.11, 0.57, 30.24], [-10.51, 1.95, 29.58], [-7.35, -2.07, 29.17], [-9.28, -0.96, 28.27], [-6.5, 10.65, 27.83], [-6.47, -0.38, 27.18], [-9.59, 1.42, 26.92], [-8.15, 9.39, 26.27], [-8.72, -1.28, 25.92], [-10.64, -0.17, 24.98], [-5.5, -0.94, 24.63], [-7.88, 0.44, 23.98], [-7.19, 8.81, 23.71], [-7.22, -2.2, 23.09], [-10.16, -0.5, 22.67], [-4.76, -1.37, 22.25], [-6.97, -0.09, 21.49], [-9.34, 1.28, 20.84], [-8.57, 9.79, 20.4], [-8.54, -1.22, 20.07], [-11.65, 0.36, 19.5], [-5.62, 1.33, 31.48], [-8.94, 3.25, 30.99], [-3.15, 2.11, 30.42], [-6.21, 3.87, 30.24], [-8.6, 5.25, 29.58], [-5.45, 1.23, 29.17], [-7.37, 2.34, 28.27], [-2.21, 1.56, 27.83], [-4.56, 2.92, 27.18], [-7.69, 4.73, 26.92], [-3.86, 0.31, 26.27], [-6.82, 2.03, 25.92], [-8.74, 3.13, 24.98], [-3.59, 2.36, 24.63], [-5.96, 3.77, 23.95], [-2.87, -0.22, 23.71], [-5.27, 1.18, 23.09], [-8.2, 2.87, 22.67], [-2.18, 1.5, 21.79], [-4.95, 3.14, 21.39], [-7.31, 4.52, 20.55], [-4.41, 0.48, 20.4], [-6.77, 1.84, 20.07], [-9.69, 3.75, 19.5]], "relaxed_positions_A": [[-8.34, 2.06, 7.03], [-10.76, 3.4, 6.92], [-5.93, 0.73, 6.92], [-7.15, 0.0, 9.12], [-7.15, 2.82, 9.13], [-9.54, 1.31, 9.13], [-5.96, 2.06, 11.29], [-8.29, 3.47, 11.29], [-8.39, 0.67, 11.29], [-8.35, 2.06, 13.46], [-10.79, 3.47, 13.48], [-5.91, 0.65, 13.49], [-7.14, -0.01, 15.73], [-7.11, 2.79, 15.59], [-9.53, 1.29, 15.68], [-5.93, 2.02, 17.76], [-8.21, 3.28, 17.71], [-8.36, 0.7, 18.18], [-10.72, 6.19, 7.03], [-13.15, 7.53, 6.92], [-8.31, 4.86, 6.92], [-9.54, 4.13, 9.12], [-9.53, 6.95, 9.13], [-11.92, 5.44, 9.13], [-8.34, 6.19, 11.29], [-10.68, 7.59, 11.29], [-10.78, 4.79, 11.29], [-10.73, 6.19, 13.48], [-13.16, 7.6, 13.49], [-8.29, 4.78, 13.48], [-9.55, 4.14, 15.65], [-9.56, 6.95, 15.66], [-11.96, 5.46, 15.65], [-8.43, 6.01, 17.73], [-10.68, 7.61, 17.94], [-10.91, 4.86, 17.87], [-3.57, 2.06, 7.03], [-6.0, 3.4, 6.92], [-1.16, 0.73, 6.92], [-2.38, 0.0, 9.12], [-2.38, 2.82, 9.13], [-4.77, 1.31, 9.13], [-1.19, 2.06, 11.29], [-3.52, 3.47, 11.29], [-3.63, 0.67, 11.29], [-3.58, 2.06, 13.48], [-6.01, 3.47, 13.47], [-1.14, 0.66, 13.48], [-2.38, -0.01, 15.69], [-2.4, 2.87, 15.65], [-4.75, 1.27, 15.64], [-1.09, 2.22, 17.72], [-3.6, 3.36, 17.93], [-3.51, 0.84, 17.88], [-5.96, 6.19, 7.03], [-8.38, 7.53, 6.92], [-3.54, 4.86, 6.92], [-4.77, 4.13, 9.12], [-4.76, 6.95, 9.13], [-7.15, 5.44, 9.13], [-3.58, 6.19, 11.29], [-5.91, 7.59, 11.29], [-6.01, 4.79, 11.29], [-5.95, 6.19, 13.48], [-8.39, 7.59, 13.48], [-3.52, 4.79, 13.48], [-4.77, 4.14, 15.68], [-4.77, 6.95, 15.68], [-7.15, 5.41, 15.63], [-3.6, 6.24, 17.88], [-5.94, 7.48, 17.92], [-6.04, 4.8, 17.93], [-8.34, 10.32, 7.03], [-8.38, -0.73, 6.92], [-5.93, 8.99, 6.92], [-7.15, 8.26, 9.12], [-4.76, -1.31, 9.13], [-9.54, 9.56, 9.13], [-5.96, 10.32, 11.29], [-5.91, -0.66, 11.29], [-8.39, 8.92, 11.29], [-8.33, 10.32, 13.49], [-8.37, -0.65, 13.48], [-5.91, 8.91, 13.47], [-7.14, 8.24, 15.69], [-4.77, -1.31, 15.71], [-9.52, 9.53, 15.64], [-5.94, 10.31, 17.87], [-5.93, -0.74, 17.99], [-8.43, 8.84, 17.87], [-10.72, -2.06, 7.03], [-1.23, 3.4, 6.92], [-10.69, 8.99, 6.92], [-11.92, 8.26, 9.12], [-9.53, -1.31, 9.13], [-11.92, -2.82, 9.13], [-8.34, -2.06, 11.29], [-10.68, -0.66, 11.29], [-10.78, -3.46, 11.29], [-10.72, -2.06, 13.47], [-1.25, 3.48, 13.47], [-10.67, 8.91, 13.48], [-11.92, 8.25, 15.68], [-9.48, -1.31, 15.61], [-11.91, -2.83, 15.62], [-8.3, -2.08, 17.76], [-10.56, -0.74, 17.72], [-10.75, -3.37, 17.92], [-13.11, 2.06, 7.03], [-3.61, 7.53, 6.92], [-10.69, 0.73, 6.92], [-11.92, 0.0, 9.12], [-11.91, 2.82, 9.13], [-2.38, 5.44, 9.13], [-10.73, 2.06, 11.29], [-13.06, 3.47, 11.29], [-1.24, 4.79, 11.29], [-1.2, 6.2, 13.48], [-3.64, 7.6, 13.48], [-10.66, 0.67, 13.49], [-11.94, -0.0, 15.65], [-11.91, 2.84, 15.68], [-2.43, 5.46, 15.65], [-10.7, 2.05, 17.86], [-13.12, 3.44, 17.92], [-1.3, 4.98, 17.88], [-3.57, 10.32, 7.03], [-3.61, -0.73, 6.92], [-13.08, 4.86, 6.92], [-2.38, 8.26, 9.12], [-2.38, 11.07, 9.13], [-4.77, 9.56, 9.13], [-13.11, 6.19, 11.29], [-3.52, 11.72, 11.29], [-3.63, 8.92, 11.29], [-3.57, 10.33, 13.48], [-3.63, -0.66, 13.49], [-13.06, 4.78, 13.48], [-2.39, 8.26, 15.67], [-2.37, 11.09, 15.68], [-4.8, 9.57, 15.64], [-13.17, 6.19, 17.89], [-3.51, 11.7, 17.92], [-3.65, 8.99, 17.8], [-1.81, 7.94, 31.62], [-5.14, 9.86, 31.13], [-11.27, 4.59, 30.56], [-2.41, 10.48, 30.39], [-2.42, -0.52, 29.72], [-1.65, 7.84, 29.31], [-3.57, 8.95, 28.41], [-10.32, 4.05, 27.98], [-12.68, 5.41, 27.33], [-3.89, 11.34, 27.06], [-11.97, 2.79, 26.41], [-3.02, 8.64, 26.06], [-4.94, 9.74, 25.12], [-11.71, 4.85, 24.77], [-2.19, 10.33, 24.06], [-11.01, 2.24, 23.84], [-13.36, 3.6, 23.16], [-4.65, 9.58, 22.75], [-10.15, 4.0, 21.87], [-13.02, 5.58, 21.51], [-3.46, 11.01, 20.76], [-12.28, 2.99, 20.58], [-2.63, 8.4, 19.89], [-5.97, 10.34, 20.32], [-11.83, 7.12, 31.62], [-0.85, 0.78, 31.13], [-9.36, 7.9, 30.56], [-10.03, -2.73, 30.39], [-12.43, -1.35, 29.72], [-11.66, 7.02, 29.31], [-13.58, 8.13, 28.41], [-8.42, 7.35, 27.98], [-10.77, 8.71, 27.33], [-11.51, -1.87, 27.06], [-10.07, 6.1, 26.41], [-13.03, 7.81, 26.06], [-0.65, 0.66, 25.12], [-9.8, 8.15, 24.77], [-9.82, -2.89, 24.07], [-9.09, 5.56, 23.82], [-11.46, 6.92, 23.13], [-0.18, 0.36, 22.77], [-8.31, 7.33, 21.89], [-11.2, 8.92, 21.48], [-11.19, -2.11, 20.76], [-10.5, 6.32, 20.43], [-12.85, 7.73, 19.99], [-1.76, 0.96, 19.67], [-3.72, 4.64, 31.62], [-7.05, 6.56, 31.13], [-1.26, 5.42, 30.56], [-4.31, 7.18, 30.39], [-6.71, 8.56, 29.72], [-3.55, 4.54, 29.31], [-5.48, 5.65, 28.41], [-12.23, 0.74, 27.98], [-2.67, 6.23, 27.33], [-5.79, 8.03, 27.06], [-1.96, 3.62, 26.41], [-4.92, 5.33, 26.06], [-6.84, 6.44, 25.12], [-1.7, 5.67, 24.77], [-4.07, 7.07, 24.06], [-1.01, 3.05, 23.82], [-3.37, 4.42, 23.13], [-6.35, 6.19, 22.77], [-12.11, 0.62, 21.87], [-2.99, 6.44, 21.5], [-5.3, 7.82, 20.77], [-2.37, 3.89, 20.41], [-4.78, 5.21, 20.0], [-7.69, 7.27, 19.67], [-7.54, -1.96, 31.62], [-10.86, -0.04, 31.13], [-5.07, -1.19, 30.56], [-8.13, 0.57, 30.39], [-10.52, 1.96, 29.72], [-7.37, -2.06, 29.31], [-9.29, -0.95, 28.41], [-6.51, 10.65, 27.98], [-6.48, -0.37, 27.33], [-9.61, 1.43, 27.06], [-8.16, 9.4, 26.41], [-8.74, -1.27, 26.06], [-10.66, -0.16, 25.12], [-5.51, -0.93, 24.77], [-7.88, 0.44, 24.1], [-7.21, 8.85, 23.84], [-7.22, -2.19, 23.2], [-10.17, -0.49, 22.8], [-4.7, -1.4, 22.27], [-6.96, -0.09, 21.56], [-9.36, 1.29, 20.95], [-8.62, 9.77, 20.47], [-8.6, -1.22, 20.1], [-11.64, 0.32, 19.57], [-5.63, 1.34, 31.62], [-8.96, 3.26, 31.13], [-3.16, 2.12, 30.56], [-6.22, 3.88, 30.39], [-8.62, 5.26, 29.72], [-5.46, 1.24, 29.31], [-7.38, 2.35, 28.41], [-2.22, 1.57, 27.98], [-4.58, 2.93, 27.33], [-7.7, 4.73, 27.06], [-3.87, 0.32, 26.41], [-6.83, 2.03, 26.06], [-8.75, 3.14, 25.12], [-3.6, 2.37, 24.77], [-5.97, 3.78, 24.08], [-2.91, -0.22, 23.84], [-5.28, 1.18, 23.2], [-8.22, 2.88, 22.8], [-2.15, 1.49, 21.88], [-4.96, 3.19, 21.48], [-7.34, 4.59, 20.78], [-4.42, 0.54, 20.47], [-6.8, 1.9, 20.11], [-9.65, 3.76, 19.56]], "largest_force_eV_per_A": 0.078}, "run_times": ["structure search with the learned potential PET-MAD and D3 (264 atoms): 516 s on 16 vCPUs (AMD EPYC).", "r²SCAN+rVV10 relaxation of a slab in our DFT code, 3 runs (120 to 264 atoms): 150 to 717 s each on 16 vCPUs (AMD EPYC).", "r²SCAN+rVV10 single point of a slab in our DFT code (264 atoms): 362 s on 60 vCPUs (AMD EPYC).", "r²SCAN+rVV10 single point of a slab in our DFT code, 2 runs (120 to 144 atoms): 95 to 271 s each on 16 vCPUs (AMD EPYC)."]}